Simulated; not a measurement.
{"formula": "CaTa2O(P4O13)(P2O7)", "space_group": "C2/m", "property": "point defect", "of": {"defect": "O vacancy", "site": ["O", "4i", 0.2779, 0, 0.4601]}, "method": {"name": "HSE06 supercell at one k-point, with the atoms held where r²SCAN left them after a search in PBEsol, and corrected for its size", "program": "VASP 6.6.1, with our DFT code for the band gap and the permittivities, and pydefect 0.10.1 for the correction", "known_error": "Seven anion vacancies' levels were 0.5 eV from measured ones on average."}, "notes": ["The remaining notes are on the crystal's structure and ground state.", "In a wide-gap oxide of Ti, V, Nb, Ta, Mo or W, the gap in r²SCAN is typically 0 to 15% below the measured edge of absorption, by our tests."], "caution": "Some of these results are doubtful; see the notes after them.", "values": {"stable_charges": null, "transition_levels": null}, "structure": {"cell": {"a": 13.312, "b": 10.642, "c": 12.413, "beta": 96.08}, "sites": [["Ca", "4i", 0.2248, 0, 0.6334], ["Ta", "4g", 0, 0.2444, 0], ["Ta", "4i", 0.2867, 0, 0.3209], ["P", "4i", 0.1403, 0, 0.9088], ["P", "4i", 0.3434, 0, 0.043], ["P", "8j", 0.0597, 0.2644, 0.6027], ["P", "8j", 0.1108, 0.2399, 0.267], ["O", "4h", 0, 0.3321, 0.5], ["O", "4i", 0.1265, 0, 0.7896], ["O", "4i", 0.2595, 0, 0.9428], ["O", "4i", 0.2779, 0, 0.4601], ["O", "4i", 0.2974, 0, 0.1463], ["O", "8j", 0.0245, 0.1956, 0.3385], ["O", "8j", 0.0573, 0.2386, 0.1497], ["O", "8j", 0.0943, 0.3815, 0.9722], ["O", "8j", 0.0988, 0.1161, 0.9647], ["O", "8j", 0.1014, 0.3701, 0.6764], ["O", "8j", 0.1306, 0.1702, 0.5689], ["O", "8j", 0.1518, 0.364, 0.2991], ["O", "8j", 0.185, 0.1312, 0.2774]], "relaxed_in": "r²SCAN", "starting_structure": "a guess, made by putting other elements into another crystal's structure, and relaxing or resizing it with learned potentials"}, "ground_state": {"method": "r²SCAN", "program": "our DFT code", "energy_above_hull_meV_per_atom": 0, "magnetic_order": "none"}, "notes_on_the_results": {"notes": ["Charges from +2 to 0 were calculated, in a supercell of 120 atoms whose images lie 10.6 Å apart. There, at one mean-value k-point, away from Γ, VASP relaxed seven defect structures with PBEsol, and then, with r²SCAN, the best at each charge that the defect held. A relaxation stops, often at its first step in the second functional, once it is predicted to gain under 4 meV more in the first or 8 meV in the second, and that gain is counted. One that runs out of steps may have up to 50 meV left. The size correction (after Kumagai and Oba) uses a static permittivity of 6.7 to 7.9 by axis. Of three sites it is on the one that is lowest at a charge of +2, by 3.44 and 4.51 eV in PBEsol. Its other charges were started only there, and on another site its levels may differ. Of the 13 sites that O has, only three were calculated.", "VASP then ran HSE06 on three of the defect's structures and on the perfect cell, with the atoms held. Those are the states that were stable in r²SCAN or might become so, and the hybrid hasn't tested any other charge. The valence-band top is the perfect cell's highest level, moved by r²SCAN's step from its k-point to the true top, and the gap of 4.8 eV is HSE06's by our DFT code. These values leave out spin–orbit coupling, which narrows the ground state's gap by 0.04 eV.", "Its levels in HSE06 aren't settled, since not every run finished soundly.", "Counting from the valence-band top, the study from r²SCAN's energies, in the same gap, has (+2/+1) at 3.59 eV; (+1/0) not settled.", "These further numbers aren't settled. By HSE06's own states, at +2 and +1, (+2/+1) lies 1.24 eV below the conduction-band bottom."]}, "run_times": {"this_property": ["Our DFT code, r²SCAN single point (60 atoms, 16 k-points): 8 s on 16 vCPUs (AMD EPYC).", "Our DFT code, HSE06 single point with band energies (60 atoms, 9 k-points, bands at 1 k-point): 4.2 min on 32 vCPUs (Intel Xeon).", "Our DFT code, r²SCAN single point with band energies (60 atoms, 30 k-points, bands at 4 k-points): 17 s on 16 vCPUs (AMD EPYC).", "Our DFT code, r²SCAN DFPT Γ-point phonons, permittivity and Born charges with their ground state (60 atoms, 16 k-points, further k-points of its own for the field's response): 7.6 min on 16 vCPUs (Intel Xeon).", "pydefect, finite-size charge corrections, 10 runs: 2 to 3 s each on 4 vCPUs (AMD EPYC), summing to 28 s.", "Its runs, timed or not, include those on the perfect crystal, and the semilocal search for the defect's structures."]}}